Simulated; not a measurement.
{"formula": "Al2SbAs", "space_group": "I-42d", "property": "point defect", "of": {"defect": "Mg on Al's site"}, "method": {"name": "r²SCAN+rVV10 supercell at one k-point, searched from several starting structures in PBEsol, corrected for its size, and set against HSE06's band edges", "program": "VASP 6.6.1, with our DFT code for the band edges and the permittivity, and pydefect 0.10.1 for the correction", "known_error": "Twenty-four acceptors' levels were 0.26 eV from measured ones on average, and mostly too deep; formation energies were 0.5 eV off for Schottky and Frenkel pairs, nearly all in halides, and a like calculation of neutral oxygen vacancies was 0.8 eV off."}, "notes": ["Charges from +1 to −1 were calculated, in a supercell of 48 atoms whose images lie 11.1 Å apart. There, at one mean-value k-point, away from Γ, VASP relaxed six defect structures with PBEsol, and then, with r²SCAN+rVV10, the best at each charge that the defect held. A relaxation stops, often at its first step in the second functional, once it is predicted to gain under 4 meV more in the first or 8 meV in the second, and that gain is counted. One that runs out of steps may have up to 50 meV left. The size correction (after Kumagai and Oba) uses a static permittivity of 11.0 to 11.1 by axis.", "Only the nearest neighbours are listed, so longer bonds may be left out.", "The remaining notes are on the crystal's structure and ground state.", "The gap in r²SCAN+rVV10 is typically 20 to 30% too narrow, by our tests.", "With spin–orbit coupling a gap in r²SCAN+rVV10 is usually too narrow, so it needn't be nearer the real one than the gap without."], "values": {"host_band_gap_eV": 1.83, "stable_charges": [0, -1], "transition_levels": [{"charges": "0/-1", "above_valence_band_eV": 0.04, "below_conduction_band_eV": 1.79, "kind": "shallow acceptor"}], "formation_energy_with_fermi_level_at_valence_band_top_eV": {"0": 1.27, "-1": 1.31}, "formation_energy_with_fermi_level_in_mid_gap_eV": 0.39, "growth_for_these_energies": {"favours_the_defect": "most", "chemical_potentials_from_elements_at_0_K_eV": {"Mg": -0.82, "Al": -0.47}, "in_equilibrium_with": ["the phases into which the crystal would decompose, in its place", "elemental Sb", "solid AlAs from the Materials Project", "solid Mg₃Sb₂ from the Materials Project"]}}, "structure": {"cell": {"a": 5.914, "c": 11.784}, "sites": [["Al", "8d", 0.2763, 0.25, 0.125], ["Sb", "4a", 0, 0, 0], ["As", "4b", 0, 0, 0.5]], "relaxed_in": "r²SCAN+rVV10", "starting_structure": "a calculated one from the Alexandria database"}, "ground_state": {"method": "r²SCAN+rVV10", "program": "our DFT code", "energy_above_hull_meV_per_atom": 18, "magnetic_order": "none"}, "notes_on_the_results": {"notes": ["Aligned by the mean electrostatic potential, HSE06's valence-band top lies 0.22 eV below r²SCAN+rVV10's, and its conduction-band bottom 0.11 eV above r²SCAN+rVV10's, whose gap is 1.50 eV with the supercell's settings. These values leave out spin–orbit coupling, which narrows the ground state's gap by 0.14 eV. Unless it is said below, a deep level stays put while those edges move, so its depth changes by that edge's shift.", "The level (0/−1) is shallow: no deeper state of its hole was found by a search that began in PBEsol, and a hydrogen-like model with a calculated band mass of 0.38 free-electron masses binds it by roughly 0.042 eV.", "At a charge of −1, it has 2 As at 2.55 Å and 2 Sb at 2.74 Å, where Al had 2 As at 2.47 Å and 2 Sb at 2.65 Å.", "These energies put the crystal 18 meV per atom above its competing phases of other formulas, which is within the functional's error, so it is taken as level with them, which narrows the chemical potentials' range or fixes them.", "With the Fermi level less than 0.52 eV below the conduction-band bottom its energy is below zero, so it would form until it had pushed the Fermi level back."]}, "run_times": {"this_property": ["Our DFT code, r²SCAN single point, 2 runs (8 atoms): 6 s (75 k-points) and 6 s (200 k-points) on 4 vCPUs.", "Our DFT code, r²SCAN single point with band energies, 3 runs (8 atoms): from 7 s (75 k-points, bands at 49 k-points) to 8 s (5×5×5 k-mesh, bands at 4 k-points) on 4 vCPUs, summing to 22 s.", "Our DFT code, HSE06 single point with band energies (8 atoms, 75 k-points, bands at 2 k-points): 37 s on 16 vCPUs (AMD EPYC).", "Our DFT code, r²SCAN DFPT Γ-point phonons, permittivity and Born charges with their ground state (8 atoms, 75 k-points, 7×7×7 k-mesh for the density and further k-points of its own for the field's response): 34 s on 16 vCPUs (AMD EPYC).", "pydefect, finite-size charge corrections, 5 runs: 2 s each on 4 vCPUs (AMD EPYC), summing to 10 s.", "Its runs, timed or not, include those on the perfect crystal, and any on an element, but not those behind its hull of competing phases."]}}